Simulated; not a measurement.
{"material": "Fm-3m Ag(100) on P-6m2 WC(10-10)", "family": "joints between two conductors", "design": {"substrate": "WC", "film": "Ag", "fit": 1}, "method": "One abrupt interface between two stoichiometric slabs in vacuum, at 0 K, with the film strained to the substrate. Indices are on the axes of each space group's standard setting. Each crystal was relaxed beforehand in r²SCAN+rVV10 in VASP. The learned potential PET-MAD ranked its faces and endings, and with D3 chose the arrangement, and but for magnetic metals and some other magnets set the film's thinning and inner displacements and each slab's far face, which DFT holds as they are. r²SCAN+rVV10 in our DFT code (PAW, 480 eV, dipole correction) relaxed up to 6 Å on each side of the interface, and the same atoms of each slab alone, for up to three pairs of endings. The values are those of the pair with the highest work of separation less the cost of its two cuts, which is the potential's less what the bare slabs gain in DFT.", "check_against_measurements": {"summary": "The works were compared with published values for 30 pairs. The 6 pairs of solid elements, whose values rest on estimated surface energies, were 0.27 J/m² off (root mean square), but the 24 of a metal on a carbide, nitride or boride, mostly measured as liquid drops and then raised by 28% (the median by which the solid metals' calculated surface energies exceed their liquids' measured surface tensions), were 1.3 J/m² too high on average, and their differences hardly beat predicting none (1.15 against 1.26 J/m²). The work functions of 41 faces, nearly all of elements, were 0.31 eV off, and 0.11 eV too low on average. Works between other compounds, and the distance, are unchecked. About a fifth of the library was added after this comparison: most of its magnets, ordered alloys and semimetals, every crystal of over 24 atoms, and those with Pr, Nd or a noble gas.", "properties": {"work of separation": {"bar": "missed, with an error in a change of 1.18 J/m², against a bar of 0.45 and 1.44 for predicting no change", "least_change_taken_as_resolved": "1.45 J/m²"}, "contact potential": {"bar": "missed, with an error in a change of 0.41 eV, against a bar of 0.30 and 0.82 for predicting no change", "least_change_taken_as_resolved": "0.45 eV"}}}, "warnings": ["Nothing tests how far the two crystals would react in time, or whether this interface could be grown. Other faces, endings or oxygen contents can give very different values."], "substrate": {"formula": "WC", "space_group": "P-6m2", "lattice_lengths_A": [2.905, 2.905, 2.833], "face": "(10-10)", "cells_in_the_ending": 1, "outer_planes_before_relaxing": "C, W at 0.8 Å, C at 2.5 Å", "on_the_relaxed_bare_face": "each element's outermost atom lies at a depth of 0.0 Å for C and 0.6 Å for W", "bare_work_function_eV": 5.49}, "film": {"formula": "Ag", "space_group": "Fm-3m", "lattice_lengths_A": [4.083, 4.083, 4.083], "face": "(100)", "cells_in_the_ending": 1, "outer_planes_before_relaxing": "Ag, Ag at 2.0 Å", "note": "The lattice lengths are the unstrained crystal's, and the bare levels the strained film's.", "bare_work_function_eV": 4.33}, "fit": "1 cell of Ag(100) on 1 of WC(10-10), with [01-1] along [0001], in 8.2 Å² and 16 atoms; the film is strained by +0.6% and −1.9% in the plane and +0.9% along its normal", "values": {"work_of_separation_J_per_m2": 2.6, "shortest_distance_across_A": 2.46, "contact_potential_eV": -1.17}, "standard_errors": {}, "definitions": {"work_of_separation_J_per_m2": "The energy to part the interface into two relaxed slabs, with the film still strained.", "shortest_distance_across_A": "The shortest distance between an atom of the substrate and one of the film.", "contact_potential_eV": "The film's work function less the substrate's, on the bare faces that join."}, "search": ["the learned potential PET-MAD, with D3's dispersion, relaxed 32 placings, and has a work of separation of 2.46 J/m² for this one", "WC ends, before relaxing and in one cell of its face, in C, W at 0.8 Å, C at 2.5 Å"], "other_endings": [], "bonding": "shortest distance across 2.46 Å (Ag–C, the film's atom first); contacts within 1.17 times their covalent radii and 0.7 Å of both atoms' shortest: Ag–C 24.3 per nm² at 2.46–2.47 Å, Ag–W 24.3 per nm² at 3.03 Å", "structure": {"cell_A": [[2.833, 0.0, 0.0], [0.0, 2.905, 0.0], [0.0, 0.0, 36.0]], "symbols": "W C W C W C W C W C Ag Ag Ag Ag Ag Ag", "substrate_atoms": 10, "positions_from_the_learned_potential_A": [[2.83, 2.9, 6.55], [1.41, 1.45, 7.28], [2.83, 1.45, 8.98], [1.41, 2.9, 9.84], [0.0, 0.0, 11.51], [1.42, 1.45, 12.35], [0.0, 1.45, 14.04], [1.42, 2.9, 14.87], [0.01, 2.9, 16.57], [1.42, 1.45, 17.27], [0.01, 1.48, 29.45], [1.43, 0.02, 27.42], [0.01, 1.48, 25.36], [1.43, 0.02, 23.31], [0.01, 1.47, 21.26], [1.42, 0.01, 19.25]], "relaxed_positions_A": [[2.83, 2.9, 6.55], [1.41, 1.45, 7.28], [2.83, 1.45, 8.98], [1.41, 2.9, 9.84], [0.0, 0.0, 11.51], [1.42, 1.45, 12.35], [0.0, 1.45, 14.03], [1.42, 2.91, 14.85], [0.0, 2.91, 16.54], [1.42, 1.45, 17.22], [0.0, 1.47, 29.53], [1.42, 0.02, 27.5], [0.01, 1.47, 25.44], [1.42, 0.02, 23.37], [0.0, 1.47, 21.28], [1.42, 0.01, 19.21]], "largest_force_eV_per_A": 0.03}, "run_times": ["structure search with the learned potential PET-MAD and D3 (16 atoms): 66 s on 16 vCPUs (AMD EPYC).", "r²SCAN+rVV10 relaxation of a slab in our DFT code, 3 runs (6 to 16 atoms): 19 to 44 s each on 16 vCPUs (AMD EPYC).", "r²SCAN+rVV10 single point of a slab in our DFT code, 3 runs (6 to 16 atoms): 7 to 42 s each on 16 vCPUs (AMD EPYC, Intel Xeon)."]}